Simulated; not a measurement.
{"formula": "HfTi2Nb", "space_group": "P4/mmm", "property": "orbital make-up of the electronic states", "method": {"name": "r²SCAN, with Löwdin's projections of the states", "program": "our DFT code", "known_error": "In our tests on 61 crystals, our DFT code and VASP agreed within 0.05 eV on a centre and 1 point on a share nine times in ten, but another choice of orbitals often changes a share by 10 to 60% of itself, and typically moves a centre by 0.1 eV, or by 0.3 for an early metal's d and 0.7 for a metal's p."}, "notes": ["Our DFT code projects the states on free atoms' orbitals, made orthogonal by Löwdin's method, and our own script averages over energy, so counts and shares are approximate.", "A shell's centre is the mean energy of the middle 80% of its filled states, over all its element's atoms, and its marks are the means around their 10% and 90% points. Its count includes its share of the bonds, so a formally empty shell has one too.", "Energies are from the Fermi level, and states are counted down to −17 eV. A shell may have gaps between its marks, so its centre is a mean and needn't be a level. Weight in a distant band can pull a mark far out, and the centre too.", "Densities of states are of both spins, and are converged to about 5%, except beside narrow peaks and in dips. Those at the Fermi level are averaged over about 0.1 eV, so beside a steep edge they take in its tail.", "The rest of the states lies in shells that aren't named, such as most elements' outer s, or in no orbital, as between the atoms. Most metals' empty p shells aren't projected on, so their neighbours' counts and shares take in part of that weight.", "These states are calculated without spin–orbit coupling, which would split Hf 5d.", "The remaining notes are on the crystal's structure and ground state.", "r²SCAN can give a metal moments that are too large, or that the real one lacks, and can choose the wrong order."], "structure": {"cell": {"a": 3.367, "c": 6.71}, "sites": [["Hf", "1a", 0, 0, 0], ["Ti", "2h", 0.5, 0.5, 0.2758], ["Nb", "1b", 0, 0, 0.5]], "relaxed_in": "r²SCAN", "starting_structure": "a calculated one from the Alexandria database"}, "values": {"filled_shells": {"Hf 5d": {"electrons_per_atom": 3.1, "centre_eV": -1.39, "lower_mark_eV": -3.0, "upper_mark_eV": -0.3}, "Ti 3d": {"electrons_per_atom": 2.9, "centre_eV": -1.14, "lower_mark_eV": -2.6, "upper_mark_eV": -0.3}, "Nb 4d": {"electrons_per_atom": 4.5, "centre_eV": -1.52, "lower_mark_eV": -2.9, "upper_mark_eV": -0.5}}, "states_at_the_fermi_level_per_eV_per_atom": 0.91, "mean_states_per_eV_per_atom_in_ranges_from_the_fermi_level": {"−1.5 to 0 eV": 1.46, "−0.3 to 0 eV": 1.16, "0 to 0.3 eV": 0.85, "0 to 1.5 eV": 0.99}, "shares_at_the_fermi_level_percent": {"Ti 3d": 46, "Hf 5d": 18, "Nb 4d": 13, "the rest": 23}, "states_at_the_fermi_level_per_eV_per_atom_of_its_element": {"Hf 5d": 0.67, "Ti 3d": 0.83, "Nb 4d": 0.47}}, "ground_state": {"method": "r²SCAN", "program": "our DFT code", "energy_above_hull_meV_per_atom": 49, "magnetic_order": "antiferromagnetic"}, "notes_on_the_results": {"notes": ["Within 1.5 eV of the Fermi level the density of states, per eV and atom and averaged over about 0.1 eV, is highest (2.00) at −1.00 eV. It stays above half of that from −1.33 to −0.03 eV. Within 1.5 eV of the Fermi level it is lowest (0.54) at the upper end of that range."]}, "run_times": {"this_property": ["Our DFT code, r²SCAN single point with density of states (8 atoms, 384 k-points, 1,960-point k-mesh for the density of states, spin-polarised): 26 s on 16 vCPUs (AMD EPYC)."]}}